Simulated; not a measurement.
{"formula": "Ni3Sn2Se2", "space_group": "R-3m", "property": "electric field gradients and quadrupole couplings", "method": {"name": "r²SCAN", "program": "our DFT code", "known_error": "In our tests on 74 crystals, 83 quadrupole couplings of various elements lay typically 10% from the measured ones, and within 25% four times in five, though small ones can be far off."}, "notes": ["The gradients are for atoms at rest. Vzz is the tensor's principal value of largest size. A coupling is the size of eQVzz/h, for the isotope's tabulated quadrupole moment Q (Stone, IAEA, INDC(NDS)-0833, 2021). A site's number counts its element's sites in the structure's order.", "Spin–orbit coupling is left out, which can move the gradients at and beside Sn. In our tests it moved some heavy elements' by next to nothing, and Bi's in Bi₂Se₃ by over half.", "The gradient at Ni is less sure than the known error says. In our repeats of gradients over 0.3 × 10²¹ V/m² that passed our other checks, our DFT code's and VASP's sizes differed by over a quarter at 17 of 48 sites of Ni and 12 of 44 of Ir, against 4% of all others."], "caution": "Some of these results are doubtful; see the notes after them.", "values": {"sites": {"Ni": {"Vzz_1e21_V_per_m2": 1.3, "asymmetry": 0.19, "Vzz_axis": "at 20° to its shortest bond (to Se)", "isotope": "61Ni", "quadrupole_coupling_size_MHz": 5.08, "highest_NQR_line_MHz": 2.56}, "Sn1": {"Vzz_1e21_V_per_m2": -24.1, "asymmetry": 0.0}, "Sn2": {"Vzz_1e21_V_per_m2": 32.4, "asymmetry": 0.0}, "Se": {"Vzz_1e21_V_per_m2": -0.38, "asymmetry": 0.0}}}, "structure": {"cell": {"a": 5.536, "c": 13.756}, "sites": [["Ni", "9d", 0.5, 0, 0.5], ["Sn", "3a", 0, 0, 0], ["Sn", "3b", 0, 0, 0.5], ["Se", "6c", 0, 0, 0.2848]], "relaxed_in": "r²SCAN", "starting_structure": "a calculated one from the Open Quantum Materials Database"}, "ground_state": {"method": "r²SCAN", "program": "our DFT code", "energy_above_hull_meV_per_atom": 67, "magnetic_order": "none"}, "notes_on_the_results": {"notes": ["By Löwdin's projections, Ni's d orbitals hold 8.92 electrons, and dxy + dx²−y² − (dxz + dyz)/2 − dz² is +0.21, with z along the axis of Vzz. These counts move charge from anions to cations, so they compare only between sites with like neighbours, and to about 0.03 electron. A positive imbalance makes Vzz more positive, but uneven p orbitals, which aren't counted, often outweigh it.", "At Sn1, Sn2 and Se, a coarser mesh of k-points may change the gradient by up to a quarter, or by 0.04 × 10²¹ V/m² where it is small."]}, "run_times": {"this_property": ["Our DFT code, r²SCAN single point with electric field gradients (7 atoms, 15×15×15 k-mesh): 15 s on 16 vCPUs (AMD EPYC).", "Our DFT code, r²SCAN single point with electric field gradients (7 atoms, 12×12×12 k-mesh): 31 s on 4 vCPUs (AMD EPYC).", "Our DFT code, r²SCAN single point (7 atoms, 9×9×9 k-mesh): 20 s on 4 vCPUs (AMD EPYC).", "Together these used 7.4 vCPU-minutes."]}}